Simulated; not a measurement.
{"formula": "ScPdAgZn", "space_group": "F-43m", "property": "relaxed structure and formation energy", "method": {"name": "r²SCAN", "program": "dft", "known_error": "On alloys and other crystals with few anions or none in our tests, it missed measured formation enthalpies by 0.05 eV per atom and volumes by 1.5% on average. Its competing phases and elements may have used any of our builds. Put on one zero, their energies agreed within 0.13 meV per atom in nine of ten, but about one magnetic run in fifty ended in another state."}, "notes": ["A learned potential took the relaxation's first steps, and DFT finished it. No distortion of lower symmetry was looked for, except any that an order of spins or orbitals brings, so the crystal may be unstable against one.", "The hull is built from a list of measured and predicted phases of these elements, in the same method. Most of those were relaxed by a learned potential and then loosely by DFT, which in a few left the potential's cell as it was.", "In our tests the cohesive energies of 22 transition metals missed by 0.4 eV per atom on average, and a compound carries its elements' errors in proportion.", "The states at the Fermi level are averaged over about 0.1 eV.", "The formation energy is relative to hcp Sc (ferromagnetic in r²SCAN, unlike the real metal; the moments lower that metal by about 40 meV per Sc atom), fcc Pd (ferromagnetic in r²SCAN, unlike the real metal; the moments lower that metal by about 10 meV per Pd atom), fcc Ag and hcp Zn.", "Our list of phases has no other structure of this formula, so none was compared."], "structure": {"cell": {"a": 6.422}, "sites": [["Sc", "4a", 0, 0, 0], ["Pd", "4c", 0.25, 0.25, 0.25], ["Ag", "4d", 0.75, 0.75, 0.75], ["Zn", "4b", 0.5, 0.5, 0.5]], "relaxed_in": "r²SCAN", "before_relaxation": {"source": "a calculated one from the Open Quantum Materials Database", "space_group": "F-43m", "cell": {"a": 6.484}, "sites": [["Sc", "4a", 0, 0, 0], ["Pd", "4c", 0.25, 0.25, 0.25], ["Ag", "4d", 0.75, 0.75, 0.75], ["Zn", "4b", 0.5, 0.5, 0.5]]}}, "values": {"formation_energy_eV_per_atom": -0.493, "energy_above_hull_meV_per_atom": 62, "cohesive_energy_eV_per_atom": 3.61, "band_gap_eV": 0.0, "states_at_fermi_level_per_eV_per_atom": 0.5, "unenhanced_sommerfeld_coefficient_mJ_per_K2_per_mol_of_atoms": 1.17, "density_g_per_cm3": 8.14, "volume_Å3_per_atom": 16.56, "magnetic_order": "none", "dimensions_of_bonding": 3, "is_polar": false, "nearest_neighbours_Å": {"Ag–Zn": 2.78, "Sc–Pd": 2.78}, "neighbours": {"Sc": "4 Pd at 2.78 Å, 4 Ag at 2.78 Å and 6 Zn at 3.21 Å", "Pd": "4 Sc at 2.78 Å, 4 Zn at 2.78 Å and 6 Ag at 3.21 Å", "Ag": "4 Zn at 2.78 Å, 4 Sc at 2.78 Å and 6 Pd at 3.21 Å", "Zn": "4 Ag at 2.78 Å, 4 Pd at 2.78 Å and 6 Sc at 3.21 Å"}, "lowest_mixture_of_other_formulas": [{"formula": "ScPdZn", "space_group": "Cmcm", "share_of_atoms": 0.75, "formation_energy_eV_per_atom": -0.739, "structure_is_from": "the Materials Project"}, {"formula": "Ag", "share_of_atoms": 0.25}], "energy_above_that_mixture_meV_per_atom": 62}, "notes_on_the_results": {"notes": ["No lower state came from starting with parallel or opposed spins."]}, "run_times": {"relaxation_and_ground_state": ["The learned potential PET-MAD, first guess at the structure, which DFT may not use (4 atoms): 16 s on 4 vCPUs (AMD EPYC).", "r²SCAN single point, 7 runs: from 5 s (4 atoms, 8×8×8 k-mesh, light settings) to 16 s (8 atoms, 256 k-points, spin-polarised, light settings) on 4 vCPUs, summing to 63 s.", "r²SCAN relaxation, 2 runs (4 atoms, 4 steps): 9 s (8×8×8 k-mesh) and 21 s (15×15×15 k-mesh) on 4 vCPUs.", "r²SCAN single point with band energies (4 atoms, 9×9×9 k-mesh, bands at 132 k-points): 11 s on 4 vCPUs (Intel Xeon).", "Together these used 8.0 vCPU-minutes."]}}